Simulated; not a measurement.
{"material": "AlN with Sr on 8.33% of the cation sites and Zr on 8.33% of the cation sites, stress-free", "wanted": "its permittivity, stiffness and piezoelectric constants", "series": ["AlN with 4 X on cation sites and 4 Zr on cation sites, in a cell of 48 formula units, stress-free: the element X changes", "AlN with 4 Sr on cation sites and 4 X on cation sites, in a cell of 48 formula units, stress-free: the element X changes", "AlN with n Sr on cation sites and n Zr on cation sites, in a cell of 48 formula units, stress-free: the number n changes"], "method": "Plane-wave PAW DFT in our DFT code, at 0 K, in a neutral periodic cell of 48 formula units, Al40Sr4Zr4N48, with a smooth cutoff centred at 570 eV (510 in HSE06). Structures were searched with the learned potential PET-MAD, and relaxed on the forces of r²SCAN+rVV10. The cations are in one fixed quasi-random arrangement. The cell's a and c are relaxed, and it keeps its hexagonal shape. Values in r²SCAN, PBEsol, LDA and HSE06 are each relaxed again in that functional, on its own lattice. Gaps are between the last filled and the first empty level on four k-points that include Γ, after a search for lower electronic states. Optical permittivities and Born charges are by perturbation theory, on k-points that our DFT code refines. The ions' harmonic response, the stiffness and the Berry phases are by finite differences on the k-point (¼, ¼, ¼), and in HSE06 on those four points.", "definitions": "Permittivities are relative and at fixed strain, stiffnesses are at fixed field, and piezoelectric constants are the proper ones. All are those of one domain, with no part from moving walls, hopping defects or a change of phase. Axis 3 is c, from a cation to the anion that it bonds along c, and the tensors are averaged about it. d33f = e33/C33 and e31f = e31 − e33·C13/C33 are a clamped film's, kt² = e33²/(e33² + ε₀·ε33·C33), and the sound speed is the longitudinal one at open circuit. The effective polar frequency is that at which one vibration with all the Born charges' strength would give the ions' part of the permittivity. The shifts are means along axis 3, for a field or a strain along it, and linearity is tested only there. Coordinations are Hoppe's effective ones.", "known_errors": ["Mean errors of r²SCAN+rVV10 against measurements at room temperature, with marks that were set beforehand: undoped wurtzites' stiffness, 5% on 15 values (mark 10%); undoped wurtzites' piezoelectric constants, 17% on 6 values (mark 20%); undoped wurtzites' static permittivity, 8% on 5 values (mark 15%); AlScN's stiffness, 5% on 14 values (mark 10%) and 8% on 6 changes with doping (mark 50%); AlScN's piezoelectric constants e, 10% on 11 values (mark 20%) and 22% on 2 changes with doping (mark 50%); AlScN's piezoelectric constants d, 13% on 7 values (mark 30%); d33 in wurtzite alloys other than AlScN, 57% on 4 values (mark 30%), which misses; their gain in d33, 37% on 6 changes with doping (mark 50%); AlN alloys' coupling, 36% on 7 values (mark 30%) and 65% on 2 changes with doping (mark 50%), which misses; AlN alloys' sound speed, 6% on 5 values (mark 7%) and 20% on 3 changes with doping (mark 50%); AlN alloys' static permittivity, 19% on 8 values (mark 20%); wurtzites' optical permittivity, 12% on 11 values (mark 10%) and 37% on 5 changes with doping (mark 50%), which misses.", "For AlN and its alloys alone, the sizes were off by these amounts: static permittivity −35 to +15% (9 values); constants e −13 to +24% (14 values); constants d −22 to +28% (9 values); coupling −4 to +94% (7 values); stiffness −16 to +14% (19 values); optical permittivity −6 to −3% (3 values).", "Most alloys' measured values are films' or resonators', and laboratories differ by up to about half, so that error may not all be the method's. Strained films, GaN's piezoelectric constants and hosts other than AlN, GaN and ZnO weren't checked against measurements.", "Against denser k-meshes, in three alloys, the semilocal permittivities, stiffnesses and e33 moved by 0.2% at most, and the shears' e by under 2%.", "In 8 polar cells VASP, along our DFT code's patterns of shifts, differed on average by 12.6% in the ions' part of ε33, 1.2% in e33 and 0.3% in C33.", "In 12 nitride alloys, the standard deviation between two or three quasi-random arrangements was 0 to 8% in e33, 1 to 12% in d33f and 0 to 5% in ε33."], "phases": {"wurtzite": {"static_permittivity_33": {"r²SCAN+rVV10": 11.77, "r²SCAN": 11.85, "PBEsol": 12.57, "LDA": 12.27, "HSE06": 11.73}, "static_permittivity_11": {"r²SCAN+rVV10": 9.4, "r²SCAN": 9.42, "PBEsol": 10.01, "LDA": 9.81, "HSE06": 9.27}, "optical_permittivity_33": {"r²SCAN+rVV10": 4.98, "r²SCAN": 4.96, "PBEsol": 5.48, "LDA": 5.39, "HSE06": 4.8}, "optical_permittivity_11": {"r²SCAN+rVV10": 4.78, "r²SCAN": 4.76, "PBEsol": 5.23, "LDA": 5.16, "HSE06": 4.6}, "e33_C_per_m2": {"r²SCAN+rVV10": 1.48, "r²SCAN": 1.42, "PBEsol": 1.59, "LDA": 1.67, "HSE06": 1.49}, "e31_C_per_m2": {"r²SCAN+rVV10": -0.58, "r²SCAN": -0.56, "PBEsol": -0.62, "LDA": -0.65, "HSE06": -0.58}, "e15_C_per_m2": {"r²SCAN+rVV10": -0.4, "r²SCAN": -0.38, "PBEsol": -0.41, "LDA": -0.44, "HSE06": -0.38}, "d33_pm_per_V": {"r²SCAN+rVV10": 7.4, "r²SCAN": 7.1, "PBEsol": 9.0, "LDA": 9.1, "HSE06": 7.6}, "d31_pm_per_V": {"r²SCAN+rVV10": -3.2, "r²SCAN": -3.0, "PBEsol": -3.8, "LDA": -3.9, "HSE06": -3.2}, "d15_pm_per_V": {"r²SCAN+rVV10": -4.3, "r²SCAN": -4.0, "PBEsol": -4.8, "LDA": -4.9, "HSE06": -4.0}, "d33f_pm_per_V": {"r²SCAN+rVV10": 5.02, "r²SCAN": 4.83, "PBEsol": 5.87, "LDA": 5.88, "HSE06": 5.11}, "e31f_C_per_m2": {"r²SCAN+rVV10": -1.15, "r²SCAN": -1.09, "PBEsol": -1.27, "LDA": -1.34, "HSE06": -1.15}, "thickness_coupling_kt2_percent": {"r²SCAN+rVV10": 6.7, "r²SCAN": 6.1, "PBEsol": 7.7, "LDA": 8.3, "HSE06": 6.8}, "C33_GPa": {"r²SCAN+rVV10": 295, "r²SCAN": 295, "PBEsol": 271, "LDA": 283, "HSE06": 292}, "C11_GPa": {"r²SCAN+rVV10": 314, "r²SCAN": 313, "PBEsol": 294, "LDA": 307, "HSE06": 315}, "C12_GPa": {"r²SCAN+rVV10": 134, "r²SCAN": 131, "PBEsol": 129, "LDA": 137, "HSE06": 133}, "C13_GPa": {"r²SCAN+rVV10": 112, "r²SCAN": 110, "PBEsol": 110, "LDA": 117, "HSE06": 113}, "C44_GPa": {"r²SCAN+rVV10": 93, "r²SCAN": 94, "PBEsol": 86, "LDA": 89, "HSE06": 95}, "sound_speed_along_c_km_per_s": {"r²SCAN+rVV10": 9.2, "r²SCAN": 9.19, "PBEsol": 8.88, "LDA": 9.0, "HSE06": 9.15}, "gap_eV": {"r²SCAN+rVV10": 2.48, "r²SCAN": 2.5, "PBEsol": 2.13, "LDA": 2.11, "HSE06": 3.38}, "lattice_constants_A": {"r²SCAN+rVV10": [3.219, 5.093], "r²SCAN": [3.223, 5.102], "PBEsol": [3.225, 5.092], "LDA": [3.2, 5.05], "HSE06": [3.22, 5.086]}, "what_explains_them_in_r²SCAN+rVV10": {"c_over_a": 1.582, "mean_u": 0.3851, "least_and_most_buckling_of_a_column_A": [0.21, 0.72], "volume_per_cation_site_A3": 22.85, "density_g_per_cm3": 3.735, "by_element": {"Al": {"coordination": 3.9, "bond_A": 1.906, "bader_charge_e": 2.49, "born_charge_11_33_e": [2.58, 2.72], "shift_against_N_pm_per_MV_per_cm": 0.29, "shift_against_N_pm_per_percent_of_strain": 0.84}, "Sr": {"coordination": 4.1, "bond_A": 2.375, "bader_charge_e": 1.42, "born_charge_11_33_e": [2.3, 2.44], "shift_against_N_pm_per_MV_per_cm": 0.21, "shift_against_N_pm_per_percent_of_strain": 2.2}, "Zr": {"coordination": 4.1, "bond_A": 2.076, "bader_charge_e": 2.3, "born_charge_11_33_e": [3.87, 4.23], "shift_against_N_pm_per_MV_per_cm": 0.36, "shift_against_N_pm_per_percent_of_strain": 1.54}, "N": {"coordination": 3.6, "bond_A": 1.92, "bader_charge_e": -2.38, "born_charge_11_33_e": [-2.67, -2.83]}}, "largest_shear_stress_that_the_held_shape_leaves_GPa": 1.0, "effective_polar_frequency_11_33_per_cm": [588, 514], "ions'_part_of_the_permittivity_33": {"linear": 6.79, "between fields of ±1 MV/cm": 6.79}, "with_the_ions_clamped": {"e33_C_per_m2": -0.51, "C33_GPa": 415}, "ions'_part_of_e33_C_per_m2": {"linear": 1.99, "between strains of ±0.5%": 1.99}}}}, "changes": {"from": "AlN, stress-free", "the wurtzite phase's static permittivity along c": {"r²SCAN+rVV10": 2.62, "r²SCAN": 2.68, "PBEsol": 2.78, "LDA": 2.74, "HSE06": 2.58, "methods_agree_on_the_sign": "yes"}, "the wurtzite phase's e33, in C/m²": {"r²SCAN+rVV10": -0.03, "r²SCAN": -0.04, "PBEsol": 0.0, "LDA": 0.03, "HSE06": -0.04, "methods_agree_on_the_sign": "no"}, "the wurtzite phase's d33 with its plane clamped, in pm/V": {"r²SCAN+rVV10": 1.1, "r²SCAN": 1.02, "PBEsol": 1.39, "LDA": 1.45, "HSE06": 1.09, "methods_agree_on_the_sign": "yes"}, "the wurtzite phase's thickness coupling kt², in %": {"r²SCAN+rVV10": -0.1, "r²SCAN": -0.3, "PBEsol": 0.1, "LDA": 0.4, "HSE06": -0.3, "methods_agree_on_the_sign": "no"}, "the wurtzite phase's C33, in GPa": {"r²SCAN+rVV10": -89, "r²SCAN": -89, "PBEsol": -83, "LDA": -88, "HSE06": -89, "methods_agree_on_the_sign": "yes"}}, "r²SCAN+rVV10_structure_of_the_wurtzite_phase": {"cell_A": [[9.657, 0.0, 0.0], [0.0, 11.151, 0.0], [0.0, 0.0, 10.186]], "fractional_positions": {"Al": "0.0014 0.9984 0.9985; 0.1625 0.2469 0.9947; 0.9995 0.1618 0.2467; 0.1584 0.4055 0.2489; 0.9956 0.9978 0.5012; 0.1557 0.2544 0.4984; 0.9953 0.1645 0.7475; 0.1585 0.4051 0.7476; 0.0086 0.5035 0.9926; 0.1575 0.7550 0.0067; 0.0013 0.6722 0.2552; 0.1576 0.9258 0.2493; 0.9937 0.5021 0.5092; 0.1526 0.7574 0.5012; 0.9969 0.6695 0.7487; 0.1557 0.9182 0.7569; 0.3287 0.9957 0.9921; 0.5005 0.2552 0.0077; 0.3300 0.1763 0.2422; 0.5072 0.4037 0.2429; 0.5051 0.2487 0.4915; 0.3303 0.1553 0.7551; 0.3268 0.4914 0.0236; 0.4978 0.7489 0.0032; 0.5055 0.9285 0.2591; 0.5104 0.7544 0.5071; 0.4982 0.9134 0.7534; 0.8305 0.2559 0.9870; 0.6697 0.1593 0.2590; 0.6731 0.9953 0.5038; 0.8349 0.2464 0.5039; 0.6642 0.1642 0.7374; 0.8393 0.4200 0.7518; 0.6675 0.5026 0.0014; 0.8456 0.7505 0.9933; 0.8395 0.9234 0.2596; 0.6785 0.5016 0.5086; 0.8382 0.7522 0.5087; 0.6781 0.6731 0.7496; 0.8426 0.9140 0.7472", "Sr": "0.3316 0.0175 0.4984; 0.5061 0.3977 0.7576; 0.3281 0.6623 0.7589; 0.6686 0.0084 0.9887", "Zr": "0.3262 0.6740 0.2345; 0.3292 0.4833 0.4734; 0.8438 0.4120 0.2468; 0.6737 0.6770 0.2495", "N": "0.9962 0.0042 0.1868; 0.1568 0.2483 0.1812; 0.9971 0.1639 0.4371; 0.1300 0.4108 0.4299; 0.9983 0.0054 0.6882; 0.1611 0.2412 0.6903; 0.9949 0.1663 0.9369; 0.1696 0.4139 0.9407; 0.0160 0.5108 0.1822; 0.1486 0.7633 0.1923; 0.9941 0.6616 0.4411; 0.1356 0.9075 0.4273; 0.0027 0.4998 0.6968; 0.1350 0.7665 0.6820; 0.0066 0.6638 0.9383; 0.1624 0.9156 0.9491; 0.3320 0.0052 0.1987; 0.5086 0.2399 0.1927; 0.3275 0.2240 0.4181; 0.5309 0.4127 0.4365; 0.3249 0.9913 0.7282; 0.4907 0.2044 0.6654; 0.3347 0.1703 0.9462; 0.4956 0.4240 0.9919; 0.3300 0.4815 0.2188; 0.5032 0.7690 0.1894; 0.3328 0.6781 0.4475; 0.5267 0.9048 0.4378; 0.3038 0.4719 0.6610; 0.5300 0.7598 0.6858; 0.3262 0.6592 0.0050; 0.4717 0.8958 0.9354; 0.6738 0.9993 0.2198; 0.8315 0.2376 0.1816; 0.6733 0.1647 0.4446; 0.8355 0.4142 0.4489; 0.6738 0.9971 0.7003; 0.8341 0.2538 0.6895; 0.6593 0.2126 0.9154; 0.8391 0.4241 0.9481; 0.6659 0.4989 0.1911; 0.8495 0.7599 0.1863; 0.6747 0.6644 0.4489; 0.8359 0.9133 0.4479; 0.6967 0.5154 0.6895; 0.8380 0.7511 0.6928; 0.6692 0.6683 0.9503; 0.8662 0.9012 0.9279"}}, "run_times": ["one phase's search with PET-MAD, and its r²SCAN+rVV10 relaxations in our DFT code, 2 runs (96 atoms): 206 to 275 s each on 8 vCPUs (Intel Xeon).", "r²SCAN+rVV10 relaxations and responses to fields and strains, for 1 phase, in our DFT code (96 atoms): 896 s on 16 vCPUs (Intel Xeon).", "the phases relaxed again in r²SCAN, in our DFT code, with steps from PET-MAD (96 atoms): 48 s on 8 vCPUs (Intel Xeon).", "r²SCAN relaxations and responses to fields and strains, for 1 phase, in our DFT code (96 atoms): 448 s on 16 vCPUs (Intel Xeon).", "the phases relaxed again in PBEsol, in our DFT code, with steps from PET-MAD (96 atoms): 119 s on 8 vCPUs (Intel Xeon).", "PBEsol relaxations and responses to fields and strains, for 1 phase, in our DFT code (96 atoms): 557 s on 16 vCPUs (Intel Xeon).", "the phases relaxed again in LDA, in our DFT code, with steps from PET-MAD (96 atoms): 50 s on 8 vCPUs (Intel Xeon).", "LDA relaxations and responses to fields and strains, for 1 phase, in our DFT code (96 atoms): 233 s on 16 vCPUs (AMD EPYC).", "HSE06 relaxations and responses to fields and strains, for 1 phase, in our DFT code (96 atoms): 11,789 s on 16 vCPUs (Intel Xeon)."]}